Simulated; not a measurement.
{"formula": "BiCuO2", "space_group": "R-3m", "property": "effective masses", "method": {"name": "r²SCAN without spin–orbit coupling or phonons, as the bare bands' conductivity masses, averaged over each edge's carriers at 300 K", "program": "The DFT code and BoltzTraP2 26.3.1"}, "notes": ["A carrier's mass is the harmonic mean over directions.", "The distance to the next band is the least at one k-point, among the states within 0.1 eV of the edge.", "Spin–orbit coupling on its heavy atoms can change the masses markedly.", "Coordinates of k are in the reciprocal axes of the conventional cell.", "The remaining notes are on the crystal's structure and ground state.", "r²SCAN binds monovalent Cu in oxides too weakly against divalent Cu and the metal, by about 0.1 eV for each Cu atom in our test against measurement. So it makes Cu₂O unstable against CuO and Cu, though the real one is stable.", "r²SCAN puts Cu's and Ag's filled d levels too high, so such a compound's gap is typically 0.8 to 1.5 eV too narrow, and can close.", "With spin–orbit coupling a gap in r²SCAN is usually too narrow, so it needn't be nearer the real one than the gap without."], "caution": "Some of these results are doubtful; see the notes after them.", "values": {"electron_mass_mₑ": 0.43, "electron_masses_by_direction_mₑ": {"in the ab plane": 0.42, "along c": 0.45}, "electron_density_of_states_mass_mₑ": 0.42, "effective_density_of_conduction_states_at_300_K_per_cm3": 6.8e+18, "conduction_bottom_at": "Γ", "distance_to_the_next_conduction_band_eV": 3.07, "hole_mass_mₑ": 1.4, "hole_masses_by_direction_mₑ": {"in the ab plane": 2.4, "along c": 0.78}, "hole_density_of_states_mass_mₑ": 6.3, "effective_density_of_valence_states_at_300_K_per_cm3": 4e+20, "valence_top_at": "zone-boundary point k = (0, 0.5, 1)", "distance_to_the_next_valence_band_eV": 0.44}, "structure": {"cell": {"a": 3.719, "c": 17.231}, "sites": [["Bi", "3a", 0, 0, 0], ["Cu", "3b", 0, 0, 0.5], ["O", "6c", 0, 0, 0.3955]], "relaxed_in": "r²SCAN", "starting_structure": "a calculated one from the Alexandria database"}, "ground_state": {"method": "r²SCAN", "program": "dft", "energy_above_hull_meV_per_atom": 141, "magnetic_order": "none"}, "notes_on_the_results": {"notes": ["HSE06 puts the valence top near k = (0.14, 0.43, 1), so the holes' masses may differ from these.", "The gap of these bands, 0.73 eV, is well under HSE06's with spin–orbit coupling, 1.25, so their edges may be other states than the real ones, or have other shapes.", "The remaining notes are on the crystal's structure and ground state.", "Another structure of this formula, one from the Materials Project in space group P2_1/m, lies 92 meV per atom below the crystal."], "on_the_method": {"known_error": "These bands' gap is far from HSE06's, which our tests don't cover, and a light band's mass can then be off by a factor of two or more."}}, "run_times": {"this_property": ["r²SCAN single point with band energies, 5 runs (4 atoms, 338 k-points): from 6 s (bands at 98 k-points) to 10 s (bands at 320 k-points) on 4 vCPUs (Intel Xeon), summing to 40 s.", "BoltzTraP2, band interpolation and Boltzmann transport (4 atoms, 2 bands, 610 irreducible k-points): 8 s on 4 vCPUs (Intel Xeon).", "Together these used 3.2 vCPU-minutes."]}}